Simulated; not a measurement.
{"formula": "Ba3SrTi4O12", "space_group": "I4mm", "property": "core-level binding energy in X-ray photoemission", "of": {"line": "O 1s"}, "method": {"name": "HSE06 without the valence electrons' spin–orbit coupling, with a core electron taken out of one atom in a supercell of 80 atoms, and the valence electrons relaxed (ΔSCF)", "program": "dft", "known_error": "In our tests without moments, this calculation in HSE06 missed 25 measured lines of B to Ti by 0.45 eV on average, mostly on the low side."}, "notes": ["The hole leaves the supercell charged. The DFT code adds 0.38 eV for its periodic images, with the electrons' permittivity of 5.1 to 5.7 that it gives in r²SCAN.", "Counted from the valence band's top, an energy tells as much of that top as of the atom's charge, and a spectrum that is counted from the Fermi level would lie higher.", "The sites of O are numbered as the structure lists them, and a value without a site is the mean over its atoms.", "The energies are the calculation's own, with no measured line to set their scale. In the supercell, the DFT code's search for a lower state of the electrons was off. Satellites, vibrations and surfaces are left out.", "The remaining notes are on the crystal's structure and ground state.", "The gap in r²SCAN is typically 20 to 30% too narrow, by our tests."], "structure": {"cell": {"a": 7.912, "c": 8.123}, "sites": [["Ba", "2a", 0, 0, 0], ["Ba", "4b", 0, 0.5, 0.0006], ["Sr", "2a", 0, 0, 0.5089], ["Ti", "8c", 0.2492, 0.2492, 0.2591], ["O", "8c", 0.2466, 0.2466, 0.4848], ["O", "8d", 0.2476, 0, 0.7399], ["O", "8d", 0.2492, 0, 0.2408]], "relaxed_in": "r²SCAN", "starting_structure": "an ordered model of a disordered alloy, made by putting other elements into a structure from the Materials Project or the Crystallography Open Database and relaxing it with the learned potential PET-OMat"}, "values": {"binding_energy_from_the_valence_band_top_eV": 526.39, "binding_energy_from_the_valence_band_top_by_site_eV": {"O1": 526.53, "O2": 526.29, "O3": 526.34}, "counted_from": "the valence band's top"}, "ground_state": {"method": "r²SCAN", "program": "dft", "energy_above_hull_meV_per_atom": 6, "magnetic_order": "none"}, "notes_on_the_results": {"notes": ["The same calculation in plain r²SCAN gives a mean of 527.73 eV. Part of that difference is the core's own, and alike in all of the element's crystals."]}, "run_times": {"this_property": ["HSE06 single point (20 atoms, 36 k-points): 35 s on 16 vCPUs (AMD EPYC).", "r²SCAN DFPT permittivity and Born charges with their ground state (20 atoms, 72 k-points, further k-points of its own for the field's response): 20 s on 16 vCPUs (AMD EPYC).", "pydefect, image-charge correction: 2 s on 4 vCPUs (AMD EPYC).", "HSE06 ΔSCF core-level binding energy from a ground state and a spin-polarised core-hole run, 3 runs (80 atoms, 9 k-points): 28 to 38 min each on 32 vCPUs (AMD EPYC), summing to 99 min.", "r²SCAN single point (20 atoms, 36 k-points): 12 s on 4 vCPUs (AMD EPYC).", "r²SCAN ΔSCF core-level binding energy from a ground state and a spin-polarised core-hole run, 3 runs (80 atoms, 9 k-points): 2.0 to 2.1 min each on 16 vCPUs (AMD EPYC), summing to 6.1 min.", "Together these used 55 vCPU-hours."]}}